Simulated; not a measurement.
{"formula": "EuMn2As2", "space_group": "P-3m1", "property": "surface energy and work function", "of": {"face": "(1 0 -1 2)", "terminations": ["half a plane of Eu, with Mn at 0.26 Å beneath it as cut", "half a plane of Eu, with Mn at 0.22 Å beneath it as cut"]}, "method": {"name": "r²SCAN on a slab", "program": "dft", "known_error": "In our r²SCAN tests on four faces of Fe and Ni, work functions were 0.25 to 1.0 eV too low, and Fe's mean surface energy matched measurement; other magnets' are untested."}, "notes": ["The slab was started in the crystal's magnetic order, and no other was tried at the face.", "The surface stress is rough: in our test on one face of a metal, it went from 0.8 to 1.9 N/m with the mesh and the thickness.", "The moments are sizes, for each element's outermost atoms, however deep those lie. Each is within a sphere whose radius is about 0.4 of its atom's shortest bond, so a change in that bond at the face changes the value by that alone.", "The cut leaves half of one plane on each side, and a face that ends in a whole plane can have very different values.", "The cut breaks 11.5 Eu–As (3.07 to 3.10 Å), 8.0 Eu–Mn (3.62 Å), 4.6 Mn–As (2.59 Å) and 2.3 Mn–Mn (2.98 Å) bonds per nm², for the two new faces together.", "The slab's two sides differ, so its energy and stress are their means, and any pair of numbers is in the order of the terminations.", "The slab is bare and stoichiometric. A learned potential (PET-OMat) chose its cut and starting positions, from which r²SCAN relaxed it, with its middle held. A reconstruction may have been missed, and no other thickness was tried.", "The remaining notes are on the crystal's structure and ground state.", "r²SCAN can make the volume of a compound of divalent Eu 5% too small.", "r²SCAN can give a metal moments that are too large, or that the real one lacks, and can choose the wrong order.", "r²SCAN's large moments on Mn made several metals' volumes over 5% too large in our tests."], "caution": "The crystal's structure or ground state is in some doubt; see the notes after the results.", "values": {"mean_surface_energy_J_per_m2": 0.89, "work_function_eV": [2.62, 2.59], "mean_tensile_surface_stress_averaged_over_directions_N_per_m": 0.0, "outer_atoms_move_out_from_slab_middle_A": [{"Eu": -0.13}, {"Eu": -0.12}], "moment_within_spheres_of_topmost_atoms_μB": [{"Eu": 6.93, "Mn": 4.05}, {"Eu": 6.85, "Mn": 4.06}], "their_moment_within_spheres_in_the_crystal_μB": [{"Eu": 6.8, "Mn": 4.03}, {"Eu": 6.8, "Mn": 4.02}]}, "structure": {"cell": {"a": 4.256, "c": 7.079}, "sites": [["Eu", "1a", 0, 0, 0], ["Mn", "2d", "1/3", "2/3", 0.3804], ["As", "2d", "1/3", "2/3", 0.7361]], "relaxed_in": "r²SCAN", "starting_structure": "a measured one from the Crystallography Open Database", "slab": {"atoms": 40, "thickness_A": 10.2, "surface_cell": {"a": 8.51, "b": 10.22, "gamma": 90.0}}}, "ground_state": {"method": "r²SCAN", "program": "dft", "energy_above_hull_meV_per_atom": 0, "magnetic_order": "ferrimagnetic", "kind_of_order_is_decided_in_this_method": false}, "notes_on_the_results": {"notes": ["Another cut of this face gives 0.97 J/m², as the mean of its two sides.", "The remaining notes are on the crystal's structure and ground state.", "The magnetic order is undecided, since the lowest states are too close to rank with confidence.", "In its magnetic order, a distortion shifts atoms by up to 0.02 Å, which is averaged out in the structure that is given.", "r²SCAN puts europium's filled 4f states too high, which often closes a gap, and then makes its magnetic order unreliable. In that functional the crystal's electrons nearly fill whole bands, so the real one may well be a semiconductor."]}, "run_times": {"this_property": ["The learned potential PET-OMat, first guess at the structure, which DFT may not use (5 atoms): 10 s on 4 vCPUs (AMD EPYC).", "The learned potential PET-OMat, screening and relaxations of candidate slabs, 3 runs (at most 96 atoms): from 47 s (1 face) to 4.5 min (12 faces) on 16 vCPUs, summing to 6.1 min.", "r²SCAN relaxation in a fixed cell, 4 runs (spin-polarised, cell with vacuum): from 15 s (10 atoms, 81 k-points, 5 steps) to 7.7 min (40 atoms, 20 k-points, 17 steps) on 16 vCPUs (AMD EPYC), summing to 13 min.", "r²SCAN single point, 8 runs (spin-polarised): from 16 s (5 atoms, 1,690 k-points) to 4.0 min (40 atoms, 42 k-points, cell with vacuum) on 16 vCPUs, summing to 12 min.", "Together these used 8.2 vCPU-hours.", "These runs were for 4 cuts of its faces together."]}}